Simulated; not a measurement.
{"formula": "TiSn9O20", "space_group": "C2/m", "property": "band gap", "method": {"name": "HSE06, without phonons or spin–orbit coupling, but for the values that name the coupling", "program": "dft", "known_error": "In our tests on 25 oxides of early transition metals to which it gave 2 to 4 eV, HSE06 missed the measured gap, mostly an edge of absorption, by 0.4 eV on average, and was usually too wide."}, "notes": ["Whether the gap is direct is left open, since the calculated cell is nearly 5 copies of a smaller one, whose bands it folds together.", "The change that spin–orbit coupling makes to the gap is from HSE06 made self-consistent with it."], "structure": {"cell": {"a": 14.379, "b": 6.705, "c": 7.425, "beta": 92.48}, "sites": [["Ti", "2a", 0, 0, 0], ["Sn", "2c", 0, 0, 0.5], ["Sn", "4i", 0.1976, 0, 0.1988], ["Sn", "4i", 0.1994, 0, 0.7015], ["Sn", "4i", 0.3992, 0, 0.4013], ["Sn", "4i", 0.4012, 0, 0.9022], ["O", "4g", 0, 0.2987, 0], ["O", "4i", 0.0565, 0, 0.2469], ["O", "4i", 0.1329, 0, 0.9428], ["O", "4i", 0.2599, 0, 0.4554], ["O", "4i", 0.338, 0, 0.1451], ["O", "4i", 0.4618, 0, 0.6567], ["O", "8j", 0.1009, 0.1946, 0.5952], ["O", "8j", 0.1999, 0.3056, 0.1976]], "relaxed_in": "r²SCAN", "starting_structure": "a calculated one from the Materials Project"}, "values": {"band_gap_eV": 3.27, "gap_type": null, "least_direct_gap_eV": null, "band_gap_with_spin_orbit_eV": 3.27}, "ground_state": {"method": "r²SCAN", "program": "dft", "energy_above_hull_meV_per_atom": 11, "band_gap_eV": 2.21, "band_gap_with_spin_orbit_eV": 2.21, "magnetic_order": "none"}, "run_times": {"this_property": ["HSE06 single point, 2 runs (30 atoms): 16 s (15 k-points) and 38 s (36 k-points) on 16 vCPUs.", "HSE06+SOC single point (30 atoms, 15 k-points): 2.5 min on 16 vCPUs (Intel Xeon).", "Together these used 55 vCPU-minutes."]}}